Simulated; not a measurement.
{"formula": "BaSrMnS3", "space_group": "Pnma", "property": "phonon spectrum", "method": {"name": "harmonic phonons by finite displacements in r²SCAN+rVV10", "program": "The DFT code for the forces and phonopy 4.13 for the interpolation, with our own scripts for the force constants and sums", "known_error": "In our tests of r²SCAN on magnetic insulators, mostly with a U, the highest optical frequency at Γ, without any longitudinal shift, was typically 1% from the measured one and at worst 35% (17 crystals), and the entropy, which lacks the spins' part, up to 22% too low (4)."}, "notes": ["The force constants are from frozen waves at 8 distinct wavevectors, on a superlattice that is at least 8 Å across.", "Its magnetic state has less symmetry than its space group, as has any distortion that comes with it, which can split modes, and where it makes two kinds of one named point, the softer is listed.", "The LO–TO splitting is from Born charges and ε∞ found by perturbation theory with PBEsol+U, on the crystal as relaxed in PBEsol+U, with a U of 3.9 eV on Mn, so the longitudinal modes and the highest frequency are less sure than the rest.", "On a superlattice under 10 Å across the displacements may be off by 5% or more, since it has few of the long waves on which they rest.", "The sums over the modes are given whether or not the crystal survives to each temperature, and leave out anharmonicity, thermal expansion and the spins' part.", "An instability between the calculated wavevectors could be missed, as could a weak one to a uniform strain.", "The Debye temperature is that of a Debye spectrum with the same mean frequency, and can lie far from the usual one, which rests on the sound waves.", "The dispersion's lines are in the reciprocal axes of the conventional cell, and run from Γ up to the wave that doubles the primitive cell. A point with * is interpolated, which is least sure for the lowest branches, and can make a real mode imaginary. At ζ = 0 the longitudinal modes have their shift for that direction. On a superlattice under 10 Å across, a low mode with * can be off by half or more, as one was in our test of HfVGe. The moments make some equivalent directions unlike. Each line is only one of those, and its indices don't say which.", "Wavevectors q are in the reciprocal axes of the conventional cell.", "The remaining notes are on the crystal's structure and ground state.", "Without a U, the gap in r²SCAN+rVV10 of a compound with moments on an open d shell can be several times too narrow.", "r²SCAN+rVV10 can choose the wrong magnetic order, or give one to a crystal that really has none."], "structure": {"cell": {"a": 8.711, "b": 4.268, "c": 16.309}, "sites": [["Ba", "4c", 0.0788, 0.25, 0.208], ["Sr", "4c", 0.2482, 0.25, 0.9559], ["Mn", "4c", 0.1234, 0.25, 0.6298], ["S", "4c", 0.1847, 0.25, 0.7741], ["S", "4c", 0.3671, 0.25, 0.5629], ["S", "4c", 0.4999, 0.25, 0.0978]], "relaxed_in": "r²SCAN+rVV10", "starting_structure": "a calculated one from the Open Quantum Materials Database"}, "values": {"has_imaginary_modes": false, "highest_frequency_cm-1": 324, "optical_frequencies_at_gamma_cm-1": [39, 50, 55, 58, 66, 68, 72, 78, 82, 82, 84, 85, 87, 96, 96, 100, 104, 104, 106, 110, 111, 111, 114, 116, 116, 118, 119, 119, 124, 129, 142, 142, 144, 168, 171, 181, 182, 182, 185, 185, 190, 201, 201, 202, 204, 205, 208, 209, 212, 212, 226, 227, 234, 242, 246, 251, 255, 267, 268, 276, 276, 278, 278, 281, 292, 297, 309, 312, 323], "frequencies_at_zone_boundary_cm-1": {"q = (0, 0, 1/2)": [26, 26, 28, 28, 44, 44, 63, 63, 71, 71, 77, 77, 84, 84, 86, 86, 96, 96, 97, 97, 108, 108, 110, 110, 113, 113, 116, 116, 121, 121, 124, 124, 132, 132, 152, 152, 168, 168, 182, 182, 185, 185, 187, 187, 201, 201, 205, 205, 208, 208, 212, 212, 223, 223, 233, 233, 249, 249, 257, 257, 268, 268, 276, 276, 280, 280, 288, 288, 311, 311, 324, 324], "q = (1/2, 0, 1/2)": [32, 32, 49, 49, 57, 57, 58, 58, 73, 73, 77, 77, 82, 82, 86, 86, 87, 87, 94, 94, 101, 101, 113, 113, 114, 114, 114, 114, 121, 121, 131, 131, 139, 139, 148, 148, 168, 168, 183, 183, 183, 183, 187, 187, 200, 200, 205, 205, 209, 209, 211, 211, 222, 222, 232, 232, 251, 251, 254, 254, 268, 268, 276, 276, 280, 280, 288, 288, 310, 310, 320, 320], "q = (1/2, 0, 0)": [37, 37, 48, 48, 54, 54, 62, 62, 68, 68, 72, 72, 84, 84, 84, 84, 90, 90, 98, 98, 102, 102, 113, 113, 114, 114, 119, 119, 124, 124, 125, 125, 133, 133, 150, 150, 169, 169, 183, 183, 183, 183, 187, 187, 201, 201, 205, 205, 209, 209, 211, 211, 221, 221, 232, 232, 246, 246, 258, 258, 268, 268, 276, 276, 282, 282, 286, 286, 309, 309, 320, 320], "q = (0, 1/2, 1/2)": [66, 66, 72, 72, 78, 78, 80, 80, 80, 80, 86, 86, 88, 88, 97, 97, 100, 100, 106, 106, 117, 117, 124, 124, 133, 133, 134, 134, 137, 137, 145, 145, 148, 148, 153, 153, 165, 165, 172, 172, 192, 192, 200, 200, 202, 202, 213, 213, 217, 217, 221, 221, 226, 226, 227, 227, 231, 231, 237, 237, 269, 269, 275, 275, 288, 288, 288, 288, 291, 291, 296, 296], "q = (0, 1/2, 0)": [67, 67, 73, 74, 74, 74, 80, 80, 81, 81, 87, 87, 88, 88, 97, 97, 99, 99, 104, 105, 118, 118, 123, 124, 132, 132, 136, 136, 138, 138, 142, 142, 148, 149, 152, 152, 166, 166, 172, 172, 193, 193, 200, 200, 202, 202, 212, 212, 218, 218, 219, 219, 226, 227, 227, 228, 231, 231, 237, 237, 269, 269, 275, 276, 288, 288, 288, 289, 291, 291, 296, 296], "q = (1/2, 1/2, 0)": [73, 73, 73, 73, 78, 78, 78, 78, 82, 82, 82, 82, 94, 94, 94, 94, 106, 106, 106, 106, 117, 117, 117, 117, 134, 134, 134, 134, 141, 141, 141, 141, 149, 149, 149, 149, 169, 169, 169, 169, 198, 198, 198, 198, 211, 211, 211, 211, 216, 216, 216, 216, 225, 225, 226, 226, 234, 234, 234, 234, 273, 273, 273, 273, 283, 283, 284, 284, 296, 296, 296, 296], "q = (1/2, 1/2, 1/2)": [73, 73, 73, 73, 78, 78, 78, 78, 81, 81, 82, 82, 95, 95, 95, 95, 106, 106, 106, 106, 117, 117, 118, 118, 134, 134, 134, 134, 140, 140, 140, 140, 150, 150, 150, 150, 168, 168, 168, 168, 198, 198, 198, 198, 211, 211, 211, 211, 217, 217, 217, 217, 225, 225, 225, 225, 234, 234, 234, 234, 273, 273, 273, 273, 283, 283, 284, 284, 296, 296, 296, 296]}, "dispersion_cm-1": {"(ζ, 0, 0)": {"ζ = 0": [0, 0, 0, 39, 50, 55, 58, 66, 68, 73, 78, 82, 82, 84, 85, 88, 96, 96, 100, 104, 104, 106, 110, 111, 111, 114, 117, 118, 119, 119, 125, 127, 137, 142, 142, 144, 168, 175, 181, 182, 182, 185, 185, 190, 201, 202, 204, 205, 208, 209, 211, 212, 219, 226, 234, 235, 242, 246, 255, 267, 268, 270, 276, 276, 278, 278, 282, 297, 309, 311, 312, 323], "ζ = 1/4*": [25, 29, 34, 42, 49, 55, 56, 58, 68, 72, 78, 82, 83, 83, 86, 91, 92, 93, 95, 98, 102, 105, 111, 113, 113, 114, 115, 116, 122, 123, 126, 128, 136, 136, 147, 147, 169, 171, 182, 182, 183, 184, 184, 191, 201, 201, 205, 205, 208, 209, 211, 211, 219, 225, 233, 234, 244, 247, 254, 265, 268, 268, 276, 276, 280, 281, 283, 292, 308, 310, 317, 322], "ζ = 1/2": [37, 37, 48, 48, 54, 54, 62, 62, 68, 68, 72, 72, 84, 84, 84, 84, 90, 90, 98, 98, 102, 102, 113, 113, 114, 114, 119, 119, 124, 124, 125, 125, 133, 133, 150, 150, 169, 169, 183, 183, 183, 183, 187, 187, 201, 201, 205, 205, 209, 209, 211, 211, 221, 221, 232, 232, 246, 246, 258, 258, 268, 268, 276, 276, 282, 282, 286, 286, 309, 309, 320, 320]}, "(0, ζ, 0)": {"ζ = 0": [0, 0, 0, 39, 50, 55, 58, 66, 68, 73, 78, 82, 82, 84, 85, 87, 96, 96, 100, 104, 104, 106, 110, 111, 111, 116, 117, 117, 118, 119, 119, 125, 129, 142, 142, 144, 168, 171, 182, 182, 185, 185, 187, 190, 201, 201, 202, 204, 208, 209, 211, 212, 226, 227, 232, 234, 242, 246, 251, 255, 268, 276, 276, 278, 278, 281, 292, 297, 309, 312, 317, 323], "ζ = 1/4*": [52, 54, 55, 60, 67, 73, 75, 77, 79, 80, 83, 85, 87, 89, 90, 92, 98, 99, 101, 103, 105, 112, 113, 116, 119, 120, 124, 126, 128, 130, 134, 140, 143, 146, 146, 149, 163, 165, 177, 177, 192, 192, 198, 199, 201, 202, 206, 208, 209, 213, 214, 219, 223, 227, 229, 230, 233, 233, 238, 239, 273, 275, 276, 277, 280, 285, 291, 293, 302, 303, 308, 311], "ζ = 1/2": [67, 67, 73, 74, 74, 74, 80, 80, 81, 81, 87, 87, 88, 88, 97, 97, 99, 99, 104, 105, 118, 118, 123, 124, 132, 132, 136, 136, 138, 138, 142, 142, 148, 149, 152, 152, 166, 166, 172, 172, 193, 193, 200, 200, 202, 202, 212, 212, 218, 218, 219, 219, 226, 227, 227, 228, 231, 231, 237, 237, 269, 269, 275, 276, 288, 288, 288, 289, 291, 291, 296, 296]}, "(0, 0, ζ)": {"ζ = 0": [0, 0, 0, 39, 50, 55, 59, 66, 68, 73, 78, 82, 82, 84, 85, 87, 96, 96, 100, 104, 104, 106, 110, 111, 111, 114, 116, 117, 118, 119, 121, 125, 129, 142, 142, 154, 169, 171, 181, 182, 182, 185, 185, 190, 201, 202, 204, 205, 208, 209, 211, 212, 221, 226, 227, 240, 242, 251, 255, 259, 267, 268, 276, 276, 278, 281, 284, 292, 309, 312, 322, 323], "ζ = 1/4*": [14, 14, 23, 36, 40, 59, 60, 63, 69, 72, 76, 80, 83, 84, 85, 88, 95, 96, 96, 101, 107, 109, 110, 111, 112, 114, 115, 116, 119, 121, 123, 124, 127, 139, 146, 154, 168, 170, 181, 182, 184, 185, 185, 189, 201, 202, 204, 205, 208, 208, 212, 212, 221, 225, 229, 237, 245, 251, 255, 258, 267, 268, 276, 276, 279, 281, 285, 291, 310, 312, 323, 324], "ζ = 1/2": [26, 26, 28, 28, 44, 44, 63, 63, 71, 71, 77, 77, 84, 84, 86, 86, 96, 96, 97, 97, 108, 108, 110, 110, 113, 113, 116, 116, 121, 121, 124, 124, 132, 132, 152, 152, 168, 168, 182, 182, 185, 185, 187, 187, 201, 201, 205, 205, 208, 208, 212, 212, 223, 223, 233, 233, 249, 249, 257, 257, 268, 268, 276, 276, 280, 280, 288, 288, 311, 311, 324, 324]}}, "density_of_states": {"bin_width_cm-1": 20, "percent_of_modes": [0, 1, 3, 9, 11, 10, 10, 6, 5, 6, 11, 9, 2, 6, 7, 4, 0]}, "mean_frequency_cm-1": 168, "mean_frequency_by_element_cm-1": {"Ba": 97, "Sr": 108, "Mn": 171, "S": 210}, "debye_temperature_of_the_mean_frequency_K": 322, "widest_gap_cm-1": 8, "branch_groups": [{"branches": 36, "range_cm-1": [0, 154], "kinetic_energy_percent": {"Ba": 31, "Sr": 30, "Mn": 20, "S": 18}}, {"branches": 36, "range_cm-1": [162, 324], "kinetic_energy_percent": {"S": 82, "Mn": 13}}], "zero_point_energy_meV_per_atom": 31.2, "vibrational_free_energy_meV_per_atom": {"50 K": 31, "100 K": 27, "200 K": 7, "298 K": -23, "600 K": -159, "1000 K": -398}, "vibrational_entropy_J_per_K_mol_atoms": {"50 K": 3.8, "100 K": 11.7, "200 K": 25.0, "298 K": 34.0, "600 K": 50.9, "1000 K": 63.5}, "isochoric_heat_capacity_J_per_K_mol_atoms": {"50 K": 7.5, "100 K": 15.7, "200 K": 21.7, "298 K": 23.4, "600 K": 24.5, "1000 K": 24.8}, "isochoric_specific_heat_at_298_K_J_per_g_K": 0.373, "mean_on_site_force_constant_N_per_m": {"Ba": 89, "Sr": 71, "Mn": 113, "S": 91}, "rms_displacement_along_one_axis_at_298_K_Å": {"Ba": 0.095, "Sr": 0.108, "Mn": 0.1, "S": 0.101}, "rms_displacement_along_one_axis_at_0_K_Å": {"Ba": 0.038, "Sr": 0.046, "Mn": 0.048, "S": 0.054}, "rms_displacement_by_axis_at_298_K_Å": {"Ba": {"a": 0.097, "b": 0.085, "c": 0.102}, "Sr": {"a": 0.128, "b": 0.099, "c": 0.095}, "Mn": {"a": 0.103, "b": 0.095, "c": 0.102}, "S": {"a": 0.106, "b": 0.096, "c": 0.1}}}, "ground_state": {"method": "r²SCAN+rVV10", "program": "dft", "energy_above_hull_meV_per_atom": 29, "magnetic_order": "antiferromagnetic"}, "notes_on_the_results": {"notes": ["The optical frequencies at Γ are without the shift of the longitudinal modes, which takes none above the highest.", "The zone's boundary is listed only where a wave doubles the cell. The softest mode there has 43% of its kinetic energy on Ba, 23% on S, 22% on Sr and 12% on Mn, and moves the atoms mostly along a.", "The forces are those of its calculated antiferromagnetic order at 0 K."]}, "run_times": {"this_property": ["r²SCAN+rVV10 single point, 163 runs (spin-polarised): from 33 s (48 atoms, 24 k-points) to 3.8 min (96 atoms, 12 k-points) on 16 vCPUs, summing to 5.3 h.", "PBEsol+U single point, 2 runs (48 atoms, spin-polarised): 12 s (8 k-points) and 42 s (36 k-points) on 16 vCPUs (Intel Xeon).", "PBEsol+U relaxation (48 atoms, 8 k-points, spin-polarised, 6 steps): 30 s on 16 vCPUs (Intel Xeon).", "PBEsol+U single point with band energies, 2 runs (48 atoms, 36 k-points, spin-polarised): 51 s (bands at 5 k-points) and 96 s (bands at 34 k-points) on 16 vCPUs (Intel Xeon).", "PBEsol+U DFPT permittivity and Born charges with their ground state (48 atoms, 18 k-points, further k-points of its own for the field's response, spin-polarised): 7.3 min on 16 vCPUs (Intel Xeon).", "phonopy, phonon spectrum and thermal properties from given force constants (24 atoms): 4 s on 4 vCPUs (AMD EPYC).", "phonopy, phonon density of states from given force constants (24 atoms): 2 s on 4 vCPUs (AMD EPYC).", "phonopy, phonon dispersion from given force constants (24 atoms): 1 s on 4 vCPUs (AMD EPYC).", "Together these used 87 vCPU-hours."]}}